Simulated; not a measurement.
{"formula": "Ba3Pt4In4", "space_group": "Immm", "property": "Bader charges", "method": {"name": "r²SCAN, with Bader's analysis of the density", "program": "our DFT code", "known_error": "In our tests on over 100 crystals, our DFT code's and VASP's mean charges of an element differed by 0.01 e in the median, and by about 0.3 e at most, in perchlorates, where our DFT code's match a calculation with all the electrons."}, "notes": ["Sites are numbered by element in the order of the structure's list, and are given only where an element's atoms differ by 0.05 e or more.", "A Bader charge is not an oxidation state: in a salt it's usually smaller, and in an alloy it also counts how the atoms share the space.", "Our own script averages the atoms' charges, and gives any maximum of the density on a bond between two like atoms of a non-metal or metalloid to those atoms.", "Electrons between the atoms, as in an electride, count as an atom's unless the density has a maximum there.", "The values leave out spin–orbit coupling."], "values": {"mean_charges_e": {"Ba": 1.26, "Pt": -1.31, "In": 0.37}, "charges_of_unlike_sites_e": {"Ba1": 1.31, "Ba2": 1.24, "Pt1": -1.28, "Pt2": -1.35}, "mean_basin_volumes_Å3": {"Ba": 24.8, "Pt": 29.4, "In": 21.7}}, "structure": {"cell": {"a": 4.406, "b": 8.269, "c": 15.303}, "sites": [["Ba", "2a", 0, 0, 0], ["Ba", "4j", 0.5, 0, 0.3872], ["Pt", "4h", 0, 0.227, 0.5], ["Pt", "4i", 0, 0, 0.2234], ["In", "8l", 0, 0.3058, 0.3226]], "relaxed_in": "r²SCAN", "starting_structure": "a calculated one from the Open Quantum Materials Database"}, "ground_state": {"method": "r²SCAN", "program": "our DFT code", "energy_above_hull_meV_per_atom": 0, "magnetic_order": "none"}, "run_times": {"this_property": ["Our DFT code, r²SCAN single point with Bader charges (11 atoms, 384 k-points): 18 s on 16 vCPUs (AMD EPYC)."]}}